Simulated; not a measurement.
{"material": "amorphous SiO₂/largely crystalline HfO₂ with an oxide layer of 75% Th and 25% Sr", "family": "dipole layers between amorphous silica and largely crystalline hafnia", "design": {"dopant": "Sr", "codopant": "Th", "share": 75}, "added_cations_1e14_per_cm2": {"Sr": 1.81, "Th": 5.44}, "method": "Learned potentials made this structure. NEP89 quenched the two films, and PET-MAD relaxed them, and then, with every mass set to 25 u, melted the middle of the stack at 5000 K, held it at 3200 K for 4.5 ps, cooled it to 1400 K in 9 ps and then to 100 K, and relaxed it. r²SCAN at 500 eV (PAW, Γ point, dipole correction) then relaxed it for up to 12 steps, towards 0.12 eV/Å. Atoms tagged 0 stayed where the potentials put them, and those tagged 2 moved as one body. The undoped stacks' and crystalline oxides' values were calculated beforehand in the DFT code, with the same PAW files. A threshold shift is the vacuum step of a blank, which is the same stack with a layer of HfO₂, less this stack's.", "check_against_measurements": "This method missed its check: for six elements, differences between mean shifts were 0.32 V off, where 0.25 was allowed and predicting no change gives 0.44. That supports a large change's direction, and not its size. The other quantities are unchecked. Measured with Sr alone, in other stacks: the most negative of five caps of unknown dose (Kirsch et al., Applied Physics Letters, 2008), whose shifts were 0.25 to 0.6 V in size (Sivasubramani et al., VLSI Symposium 2007). No measured shift was compared for Th.", "limits": "There is no silicon channel, gate metal or fixed charge, and the layer was put at the interface by hand. The potentials have no explicit long-range electrostatics. PET-MAD's energies favour large dipoles more than r²SCAN's do, so it probably exaggerates differences between layers. The slab's free faces can set its gap. The melt's height is fixed by an assumed volume for each oxide, which the added thickness mostly repeats.", "note": "This is one small glass. Its step scatters from glass to glass by 0.6 to 1.2 V, depending on the layer, so only the mean of many is a prediction. A state's shares are as the DFT code divides it among the atoms, and another division would give other shares.", "zero_of_the_shifts": "The blank only adds HfO₂ to HfO₂, which should shift nothing, yet its vacuum step lies 0.26 ± 0.05 V from that of the stack with no layer, for an unknown cause. So the zero of these shifts is unsure by about that much, and those from the blank were mostly more negative than the measured ones.", "threshold_shift_of_all_cells_V": {"mean": -0.555, "standard_error": 0.072, "cells": 128, "mean_from_the_stack_with_no_layer": -0.291}, "r2SCAN": {"vacuum_step_hafnia_less_silica_eV": -0.988, "slab_gap_eV": 4.241, "highest_filled_state_shares": {"O": 0.94, "Si": 0.02, "Hf": 0.0, "Th": 0.03, "Sr": 0.0}, "lowest_empty_state_shares": {"O": 0.39, "Si": 0.0, "Hf": 0.6, "Th": 0.0, "Sr": 0.0}, "threshold_shift_V": -0.039, "largest_force_left_eV_per_angstrom": 0.062, "dopants": {"Sr": {"effective_coordination_number": 5.62, "oxygen_bond_angstrom": 2.507, "share_of_its_oxygens_on_Si": 0.64, "share_of_its_oxygens_on_Hf": 0.36}, "Th": {"effective_coordination_number": 5.62, "oxygen_bond_angstrom": 2.349, "share_of_its_oxygens_on_Si": 0.43, "share_of_its_oxygens_on_Hf": 0.64}}, "Si_O_Si_bridges": 41, "oxygens_on_one_Si": 14, "O_O_bonds": 0}, "structure_from_the_learned_potentials": {"cell_angstrom": [10.5, 10.5, 30.0], "elements": "O Si O Si O O O O O O Si O Si O O O O Si O Si O O O Si O O Si O O O O Si Si Si O O Si O Si O O O O O O O Si Si Si O Si O Si Si O Si O O O O Si O Si Si O O O O O O Si O O Hf O O O O O O O Hf O O Hf O O Hf Hf Hf Hf O O O O O Hf O O O O O Hf O Hf Hf Hf O Hf O Hf Hf O O O Hf O Hf Hf O O O O Hf O O O O O O Hf O O Hf O O Hf O O Hf Hf O O O O O O O Th O O O Sr Th O O Sr O Th Th O O O Th Th O", "tags": "1000110001011011010110111001100111110001110011100010011110000100000001001121121222111222111222112121122121211221121121122122122221122211211222111111111111111111111111", "positions_angstrom": [[0.798, 3.293, 10.531], [8.499, 0.38, 6.72], [6.005, 5.307, 8.313], [9.253, 5.872, 7.255], [4.37, 5.478, 13.044], [6.956, 3.429, 10.099], [2.183, 1.842, 8.501], [8.112, 10.235, 8.164], [0.698, 2.908, 6.581], [6.269, 8.963, 9.62], [9.8, 2.844, 7.428], [9.464, 5.144, 10.644], [0.968, 1.931, 9.641], [5.594, 0.103, 7.694], [6.836, 4.946, 12.544], [6.385, 1.597, 12.273], [1.512, 9.627, 8.17], [6.713, 8.213, 10.975], [10.091, 1.973, 8.764], [9.366, 6.689, 10.146], [4.903, 4.628, 10.495], [7.318, 10.379, 5.708], [6.897, 0.962, 9.977], [5.451, 5.461, 11.82], [6.934, 9.317, 12.137], [7.854, 5.862, 6.423], [1.434, 7.113, 6.406], [1.423, 9.308, 12.308], [2.666, 8.347, 10.149], [1.994, 0.681, 6.141], [9.397, 4.352, 7.794], [6.289, 0.095, 13.046], [0.639, 0.266, 12.234], [9.956, 3.748, 11.37], [7.074, 1.523, 16.625], [5.578, 7.114, 11.499], [5.011, 2.874, 6.505], [5.503, 6.865, 6.205], [4.252, 7.87, 6.213], [8.089, 7.389, 10.852], [0.985, 1.338, 13.378], [1.002, 0.716, 10.686], [9.069, 6.907, 8.519], [4.816, 9.271, 5.497], [0.184, 7.49, 10.677], [6.501, 5.943, 14.954], [7.679, 5.231, 14.007], [2.5, 8.381, 8.561], [2.096, 2.129, 6.897], [8.59, 2.023, 6.698], [1.587, 8.001, 11.335], [5.71, 4.23, 5.924], [5.738, 3.947, 9.189], [9.794, 6.106, 17.642], [4.572, 6.94, 16.169], [7.279, 2.13, 11.0], [8.81, 2.501, 11.424], [1.685, 7.072, 8.026], [0.053, 6.23, 6.287], [9.991, 10.393, 6.414], [1.025, 9.971, 6.64], [8.911, 6.238, 13.868], [6.66, 10.376, 8.876], [6.28, 5.552, 6.712], [3.852, 8.416, 7.68], [5.303, 1.534, 5.623], [3.381, 3.003, 6.471], [5.571, 2.79, 8.05], [1.128, 8.597, 5.811], [9.579, 10.485, 12.562], [5.718, 0.02, 6.071], [2.946, 6.941, 5.72], [4.71, 0.09, 20.806], [2.59, 6.858, 16.842], [6.457, 9.28, 22.683], [1.235, 7.689, 20.367], [1.235, 0.111, 20.885], [6.455, 4.033, 22.684], [7.547, 8.461, 16.219], [8.208, 3.707, 24.495], [8.207, 8.958, 24.496], [4.705, 5.147, 22.978], [2.896, 10.367, 18.956], [6.141, 0.421, 18.757], [6.329, 6.682, 20.29], [9.956, 9.281, 22.68], [1.214, 1.265, 24.443], [8.206, 10.396, 22.97], [1.321, 9.082, 18.914], [4.821, 3.993, 19.001], [6.512, 6.942, 16.873], [9.959, 1.306, 22.489], [4.708, 1.265, 24.442], [2.954, 4.034, 22.685], [5.586, 3.704, 17.044], [1.292, 5.243, 20.884], [4.708, 10.395, 22.971], [2.738, 4.694, 15.936], [1.204, 3.705, 24.503], [6.517, 8.139, 18.748], [8.149, 0.479, 20.841], [6.456, 6.557, 22.493], [2.956, 7.811, 24.074], [8.187, 5.817, 20.796], [2.956, 2.558, 24.07], [2.899, 1.386, 20.279], [9.957, 2.56, 24.071], [8.366, 5.844, 16.943], [5.039, 1.291, 16.876], [1.202, 8.958, 24.497], [1.206, 5.145, 22.977], [10.15, 6.271, 20.402], [4.51, 2.637, 20.531], [2.959, 1.311, 22.482], [6.721, 3.166, 19.393], [10.02, 1.126, 20.232], [4.702, 3.705, 24.498], [3.014, 6.552, 20.322], [4.752, 9.325, 19.034], [9.96, 4.03, 22.684], [8.199, 1.268, 24.44], [3.613, 2.376, 18.145], [1.212, 6.517, 24.446], [1.205, 10.397, 22.969], [3.241, 7.781, 18.625], [2.961, 6.561, 22.49], [2.955, 9.285, 22.688], [9.956, 6.557, 22.493], [8.208, 6.517, 24.448], [1.308, 8.392, 17.125], [6.335, 1.488, 20.424], [6.455, 1.307, 22.484], [4.708, 8.954, 24.496], [6.457, 7.809, 24.075], [9.528, 0.139, 15.762], [9.048, 1.892, 18.627], [9.957, 7.813, 24.072], [6.077, 5.671, 18.565], [2.992, 5.202, 18.654], [6.454, 2.56, 24.068], [8.208, 5.147, 22.975], [4.707, 6.514, 24.452], [4.747, 5.31, 20.76], [1.195, 2.381, 19.654], [10.221, 3.074, 16.293], [10.004, 4.838, 18.732], [7.822, 3.756, 14.731], [2.33, 7.427, 14.918], [1.399, 3.584, 17.632], [10.238, 3.857, 12.931], [4.852, 9.894, 13.403], [0.62, 5.88, 16.733], [0.784, 5.598, 14.11], [8.022, 3.431, 17.382], [4.692, 9.865, 17.003], [4.685, 7.856, 20.604], [8.756, 8.728, 14.043], [4.416, 2.056, 15.181], [4.724, 4.173, 15.033], [9.386, 1.777, 14.224], [2.284, 6.955, 12.322], [10.083, 10.077, 18.945], [7.349, 0.282, 14.218], [3.971, 7.837, 13.709], [8.262, 10.21, 17.46], [9.751, 7.351, 18.672]]}, "structure_after_r2SCAN": {"cell_angstrom": [10.5, 10.5, 30.0], "elements": "O Si O Si O O O O O O Si O Si O O O O Si O Si O O O Si O O Si O O O O Si Si Si O O Si O Si O O O O O O O Si Si Si O Si O Si Si O Si O O O O Si O Si Si O O O O O O Si O O Hf O O O O O O O Hf O O Hf O O Hf Hf Hf Hf O O O O O Hf O O O O O Hf O Hf Hf Hf O Hf O Hf Hf O O O Hf O Hf Hf O O O O Hf O O O O O O Hf O O Hf O O Hf O O Hf Hf O O O O O O O Th O O O Sr Th O O Sr O Th Th O O O Th Th O", "tags": "1000110001011011010110111001100111110001110011100010011110000100000001001121121222111222111222112121122121211221121121122122122221122211211222111111111111111111111111", "positions_angstrom": [[0.834, 3.332, 10.47], [8.499, 0.38, 6.72], [6.005, 5.307, 8.313], [9.253, 5.872, 7.255], [4.273, 5.594, 12.923], [6.99, 3.48, 10.068], [2.183, 1.842, 8.501], [8.112, 10.235, 8.164], [0.698, 2.908, 6.581], [6.253, 8.978, 9.6], [9.8, 2.844, 7.428], [9.526, 5.2, 10.633], [0.98, 1.944, 9.628], [5.594, 0.103, 7.694], [6.748, 4.998, 12.465], [6.423, 1.66, 12.21], [1.512, 9.627, 8.17], [6.707, 8.24, 10.953], [10.091, 1.973, 8.764], [9.351, 6.734, 10.135], [4.865, 4.623, 10.455], [7.318, 10.379, 5.708], [6.911, 1.004, 9.932], [5.379, 5.532, 11.737], [6.963, 9.357, 12.09], [7.854, 5.862, 6.423], [1.434, 7.113, 6.406], [1.556, 9.324, 12.277], [2.68, 8.336, 10.143], [1.994, 0.681, 6.141], [9.397, 4.352, 7.794], [6.333, 0.164, 12.984], [0.747, 0.287, 12.215], [10.0, 3.783, 11.316], [7.079, 1.688, 16.447], [5.536, 7.169, 11.414], [5.011, 2.874, 6.505], [5.503, 6.865, 6.205], [4.252, 7.87, 6.213], [8.051, 7.379, 10.832], [1.097, 1.348, 13.36], [1.087, 0.737, 10.668], [9.069, 6.907, 8.519], [4.816, 9.271, 5.497], [0.115, 7.647, 10.606], [6.461, 5.995, 14.847], [7.635, 5.303, 13.887], [2.5, 8.381, 8.561], [2.096, 2.129, 6.897], [8.59, 2.023, 6.698], [1.542, 8.005, 11.281], [5.71, 4.23, 5.924], [5.738, 3.947, 9.189], [9.72, 6.337, 17.452], [4.482, 7.165, 15.853], [7.322, 2.17, 10.945], [8.859, 2.539, 11.342], [1.685, 7.072, 8.026], [0.053, 6.23, 6.287], [9.991, 10.393, 6.414], [1.025, 9.971, 6.64], [8.854, 6.308, 13.691], [6.66, 10.376, 8.876], [6.28, 5.552, 6.712], [3.852, 8.416, 7.68], [5.303, 1.534, 5.623], [3.381, 3.003, 6.471], [5.571, 2.79, 8.05], [1.128, 8.597, 5.811], [9.685, 10.514, 12.492], [5.718, 0.02, 6.071], [2.946, 6.941, 5.72], [4.688, 0.343, 20.598], [2.522, 7.086, 16.65], [6.434, 9.552, 22.454], [1.207, 7.926, 20.121], [1.232, 0.344, 20.654], [6.432, 4.306, 22.456], [7.552, 8.586, 16.016], [8.185, 3.98, 24.266], [8.184, 9.231, 24.267], [4.682, 5.42, 22.749], [2.91, 10.605, 18.722], [6.106, 0.669, 18.571], [6.307, 6.91, 20.051], [9.933, 9.554, 22.451], [1.191, 1.537, 24.214], [8.183, 10.668, 22.741], [1.317, 9.355, 18.716], [4.771, 4.214, 18.797], [6.423, 7.144, 16.638], [9.936, 1.579, 22.26], [4.685, 1.537, 24.213], [2.931, 4.307, 22.456], [5.524, 3.814, 16.855], [1.268, 5.497, 20.655], [4.685, 10.667, 22.742], [2.648, 4.882, 15.742], [1.182, 3.977, 24.274], [6.522, 8.376, 18.543], [8.117, 0.702, 20.621], [6.434, 6.83, 22.264], [2.933, 8.083, 23.846], [8.152, 6.056, 20.575], [2.933, 2.83, 23.841], [2.883, 1.627, 20.05], [9.934, 2.833, 23.842], [8.302, 6.031, 16.754], [5.031, 1.486, 16.696], [1.179, 9.23, 24.268], [1.183, 5.418, 22.749], [10.12, 6.517, 20.177], [4.486, 2.884, 20.332], [2.936, 1.584, 22.254], [6.684, 3.435, 19.2], [9.997, 1.365, 20.014], [4.679, 3.978, 24.27], [2.984, 6.79, 20.096], [4.74, 9.545, 18.855], [9.937, 4.302, 22.455], [8.176, 1.54, 24.211], [3.538, 2.598, 17.972], [1.19, 6.79, 24.218], [1.182, 10.67, 22.741], [3.247, 8.011, 18.411], [2.938, 6.833, 22.262], [2.932, 9.558, 22.459], [9.933, 6.829, 22.264], [8.185, 6.789, 24.22], [1.282, 8.628, 16.953], [6.316, 1.749, 20.212], [6.432, 1.58, 22.255], [4.685, 9.227, 24.267], [6.434, 8.081, 23.846], [9.558, 0.24, 15.702], [9.021, 2.152, 18.46], [9.934, 8.086, 23.843], [5.98, 5.915, 18.305], [2.948, 5.429, 18.435], [6.432, 2.832, 23.839], [8.185, 5.419, 22.746], [4.684, 6.787, 24.224], [4.721, 5.554, 20.529], [1.166, 2.615, 19.463], [10.218, 3.246, 16.082], [9.967, 5.079, 18.533], [7.841, 3.844, 14.596], [2.168, 7.627, 14.753], [1.36, 3.798, 17.461], [10.296, 3.855, 12.873], [4.872, 10.023, 13.299], [0.551, 6.129, 16.551], [0.727, 5.668, 14.018], [7.964, 3.631, 17.178], [4.763, 10.044, 16.815], [4.676, 8.093, 20.402], [8.836, 8.798, 13.947], [4.409, 2.181, 14.988], [4.621, 4.322, 14.857], [9.463, 1.848, 14.16], [2.12, 6.88, 12.232], [10.066, 10.317, 18.739], [7.422, 0.344, 14.121], [3.809, 8.024, 13.55], [8.182, 10.333, 17.317], [9.642, 7.594, 18.462]]}, "run_times": ["melt and quench of 2 cells with the learned potential PET-MAD, 64 runs (166 atoms): 2,112 to 5,669 s each on 4 vCPUs (AMD EPYC, Intel Xeon).", "r²SCAN relaxation, 128 runs (166 atoms): 172 to 1,540 s each on 16 vCPUs (AMD EPYC, Intel Xeon).", "HSE06 single point, 4 runs (166 atoms): 456 to 964 s each on 16 vCPUs (AMD EPYC, Intel Xeon)."]}